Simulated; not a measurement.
{"formula": "MnHfO4", "space_group": "P2/c", "property": "lattice thermal conductivity", "of": {"temperature_K": 600}, "method": {"name": "the phonons' Boltzmann equation with three-phonon, four-phonon and isotope scattering but none by spins, and wave-like tunnelling between branches, on forces from r²SCAN+U", "program": "The DFT code, phono3py 4.13 and FourPhonon 1.3, with our own scripts for the force constants", "known_error": "In our test of r²SCAN near 300 K on 7 crystals with such strongly damped phonons, it was typically a factor of 1.4 from the measured value, and mostly too low. None of those was a metal or a magnet, or held hydrogen."}, "notes": ["The crystal is taken as perfectly ordered, and any mixing of its elements on one kind of site, as in a solid solution, would usually lower the conductivity, and greatly if their masses differ widely.", "The conductivity is a mean over directions, for the perfect lattice as it is at 0 K, whether or not that survives to this temperature.", "The force constants were fitted to the forces in 58 randomly displaced supercells, with Born charges found by perturbation theory with PBEsol+U, on the crystal as relaxed in that, with a U of 3.9 eV on Mn.", "The forces are those of the antiferromagnetic state that was calculated, at 0 K. Heat that the spins carry is left out, and so is their scattering of phonons. That scattering would lower the lattice's part, above all where the spins are disordered. In our test at 300 K, MnF₂, MnO and MnTe, and NiO and Fe₂O₃ with a U, came out at 0.7 to 1.4 times their measured conductivities, but Cr₂O₃ at 3.4 times.", "The strongest bonds set the cubic forces' share, which says little of a loosely held atom.", "The carriers' medians are weighted by the heat that each mode carries, and that of the free path needn't be the product of the other two. These medians follow whichever modes still carry the heat, so more scattering can raise them.", "Branches are counted from the lowest at each wavevector.", "The phonons' mesh has 729 wavevectors, and a listed mode's share of the heat is that of all its equivalent wavevectors together. The modes nearest Γ also stand for the longer waves that the mesh misses, so their shares, and those of the lowest frequencies, depend on the mesh. The four-phonon rates are sampled at random, so the lifetime and share of a mode that is scattered mostly that way can be far off.", "Tunnelling between branches is in the conductivity, and is left out of the shares of the heat and of the medians.", "An element's sites are numbered in the order in which the structure lists them.", "The heat capacity and the diffusivity too are the vibrations' alone.", "Wavevectors q are in the reciprocal axes of the conventional cell.", "The values leave out spin–orbit coupling.", "The remaining notes are on the crystal's structure and ground state.", "In our tests on oxides, the gap in r²SCAN with a U missed measured ones by 0.5 eV on average, and was about as often too wide as too narrow.", "r²SCAN+U can choose the wrong magnetic order, or give one to a crystal that really has none."], "caution": "Some of these results are doubtful; see the notes after them.", "values": {"conductivity_W_per_m_K": 2.4, "conductivity_by_axis_W_per_m_K": {"a": 2.8, "b": 1.7, "c": 2.6}, "principal_conductivities_W_per_m_K": [1.7, 2.6, 2.9], "isotopically_pure_conductivity_W_per_m_K": 2.4, "conductivity_in_100_nm_grains_W_per_m_K": 2.2, "conductivity_by_axis_within_one_100_nm_grain_W_per_m_K": {"a": 2.5, "b": 1.6, "c": 2.5}, "frequency_below_which_heat_is_carried_in_100_nm_grains_cm-1": {"50%": 120, "90%": 504}, "percent_of_heat_by_the_lowest_three_branches_in_100_nm_grains": 47, "lattice_thermal_diffusivity_mm2_per_s": 0.65, "isochoric_heat_capacity_MJ_per_m3_K": 3.69, "heat_carriers": {"median_free_path_nm": 2.0, "median_speed_km_per_s": 2.5, "median_lifetime_ps": 0.98, "percent_of_heat_capacity_that_carries_half_the_heat": 3.5}, "frequency_below_which_heat_is_carried_cm-1": {"50%": 107, "90%": 482}, "percent_of_heat_by_frequency_cm-1": {"0 to 100": 48, "100 to 200": 20, "200 to 300": 10, "300 to 400": 9, "400 to 500": 4, "500 to 600": 5, "over 600": 5}, "percent_of_heat_by_branch": {"1": 11, "2": 22, "3": 20, "4": 3, "5": 5, "6": 3, "7 to 36": 37}, "modes_that_carry_the_most_heat": [{"branch": 3, "at": "q = (1/9, 0, 0)", "equivalent_wavevectors": 2, "frequency_cm-1": 54, "speed_km_per_s": 6.6, "lifetime_ps": 12, "percent_of_heat": 5.5}, {"branch": 2, "at": "q = (1/9, 1/9, 0)", "equivalent_wavevectors": 4, "frequency_cm-1": 40, "speed_km_per_s": 4.0, "lifetime_ps": 10, "percent_of_heat": 2.6}, {"branch": 3, "at": "q = (0, 0, 1/9)", "equivalent_wavevectors": 2, "frequency_cm-1": 53, "speed_km_per_s": 6.6, "lifetime_ps": 5.1, "percent_of_heat": 2.1}, {"branch": 3, "at": "q = (1/9, 1/9, 0)", "equivalent_wavevectors": 4, "frequency_cm-1": 67, "speed_km_per_s": 5.9, "lifetime_ps": 3.0, "percent_of_heat": 1.7}, {"branch": 3, "at": "q = (0, 1/9, 0)", "equivalent_wavevectors": 2, "frequency_cm-1": 39, "speed_km_per_s": 5.4, "lifetime_ps": 6.5, "percent_of_heat": 1.7}, {"branch": 2, "at": "q = (1/9, 0, 1/9)", "equivalent_wavevectors": 2, "frequency_cm-1": 44, "speed_km_per_s": 3.7, "lifetime_ps": 16, "percent_of_heat": 1.7}, {"branch": 2, "at": "q = (1/9, 0, 0)", "equivalent_wavevectors": 2, "frequency_cm-1": 30, "speed_km_per_s": 3.9, "lifetime_ps": 9.4, "percent_of_heat": 1.4}, {"branch": 3, "at": "q = (0, 1/9, 1/9)", "equivalent_wavevectors": 4, "frequency_cm-1": 58, "speed_km_per_s": 5.7, "lifetime_ps": 2.7, "percent_of_heat": 1.4}], "heat_capacity_weighted_anharmonic_linewidth_percent_of_frequency": 4.9, "cubic_forces_at_classical_thermal_displacements_percent_of_harmonic": 17, "four_phonon_percent_of_heat_carrying_phonons_scattering": 24, "tunnelling_percent_of_conductivity": 25}, "structure": {"cell": {"a": 4.744, "b": 5.22, "c": 5.016, "beta": 97.87}, "sites": [["Mn", "2e", 0, 0.1629, 0.25], ["Hf", "2f", 0.5, 0.7132, 0.25], ["O", "4g", 0.23, 0.0826, 0.9757], ["O", "4g", 0.259, 0.4033, 0.4015]], "relaxed_in": "r²SCAN+U (U = 1.7 eV on Mn)", "starting_structure": "a calculated one from the Alexandria database"}, "ground_state": {"method": "r²SCAN+U", "program": "dft", "energy_above_hull_meV_per_atom": 50, "magnetic_order": "antiferromagnetic"}, "notes_on_the_results": {"notes": ["The direction of the lowest principal value lies along b.", "The conductivity would be 31% higher without four-phonon scattering, and 1% lower in the relaxation-time approximation.", "Our own correction for the longest sound waves, which phono3py's mesh samples poorly, gives 8% of the conductivity.", "The grains' walls are taken to scatter every phonon. The conductivity in grains includes 0.59 W/(m K) of tunnelling, which was calculated again with the walls' scattering added to the modes' widths. The values by axis within one grain include tunnelling.", "Tunnelling isn't calculated again for the mean values without four-phonon scattering and with one isotope of each element, but is held at 0.59 W/(m K).", "By the fitted force constants, the lowest optical mode at Γ is 71 cm⁻¹, with 73% of its kinetic energy on O (64% on O1) and 18% on Hf; and the lowest mode of the waves that double the cell, at q = (1/2, 0, 1/2), is 54 cm⁻¹, with 76% of its kinetic energy on Hf and 21% on O (12% on O1). A mode can be low because its atoms are heavy, so these shares needn't show which atom is held most loosely.", "At 600 K its phonons are strongly damped. Heat then also shifts their frequencies, which is left out, and can change the value by a third or more.", "A separate calculation of its harmonic spectrum, by frozen waves, found no imaginary mode at its own wavevectors."]}, "run_times": {"this_property": ["Drawing of randomly displaced supercells: 4 s on 4 vCPUs (AMD EPYC).", "r²SCAN+U single point, 62 runs (spin-polarised): from 28 s (72 atoms, 2×2×2 k-mesh) to 3.6 min (120 atoms, 18 k-points) on 16 vCPUs (AMD EPYC), summing to 74 min.", "PBEsol+U single point (24 atoms, 40 k-points, spin-polarised): 20 s on 4 vCPUs (AMD EPYC).", "PBEsol+U single point (24 atoms, 168 k-points, spin-polarised): 27 s on 16 vCPUs (AMD EPYC).", "PBEsol+U relaxation (24 atoms, 40 k-points, spin-polarised, 8 steps): 19 s on 16 vCPUs (AMD EPYC).", "PBEsol+U single point with band energies, 2 runs (24 atoms, 168 k-points, spin-polarised): 21 s (bands at 17 k-points) and 31 s (bands at 93 k-points) on 16 vCPUs (AMD EPYC).", "PBEsol+U DFPT permittivity and Born charges with their ground state (24 atoms, 75 k-points, further k-points of its own for the field's response, spin-polarised): 1.9 min on 16 vCPUs (AMD EPYC).", "phono3py and FourPhonon, phonon Boltzmann transport with three-phonon scattering and randomly sampled four-phonon processes, after a fit of force constants to given forces (12 atoms, 729 three-phonon q-points): 6.6 min on 16 vCPUs (AMD EPYC).", "Together these used 22 vCPU-hours."]}}